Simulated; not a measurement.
{"formula": "Zr4MoRu3", "space_group": "P4/mmm", "property": "Mössbauer parameters", "of": {"nucleus": "99Ru"}, "method": {"name": "r²SCAN", "program": "dft", "known_error": "In our tests its isomer shifts missed 11 measured ones by 0.06 mm/s on average, of a range of 1.9."}, "notes": ["The parameters are for atoms at rest. Velocities are for the γ ray of 89.4 keV. The coupling is eQVzz, for the excited level's tabulated quadrupole moment Q of +231 mb (Stone, IAEA, INDC(NDS)-0833, 2021). A site's number counts its element's sites in the structure's order.", "The hyperfine field rests on the calculated magnetic order, leaves out its orbital and dipolar parts, which can be as large, and isn't given as a value. In our tests on two oxides, with parallel spins, it was 0.9 and 2.9 times the measured one.", "The isomer shift is against Ru metal, from the density at the nucleus by a straight line that is fitted to the measured shifts of 11 sites. Four of those are complex ions, which we calculated in salts of our own choice. We haven't compared this nucleus's calculated couplings with measured ones.", "The gradients are those of the magnetic state, whose order, uneven filling of the orbitals or slight distortion can give a site a gradient or an asymmetry that the structure's symmetry forbids."], "caution": "The crystal's structure or ground state is in some doubt; see the notes after the results.", "structure": {"cell": {"a": 3.269, "c": 13.2}, "sites": [["Zr", "2g", 0, 0, 0.1276], ["Zr", "2g", 0, 0, 0.3757], ["Mo", "1c", 0.5, 0.5, 0], ["Ru", "1d", 0.5, 0.5, 0.5], ["Ru", "2h", 0.5, 0.5, 0.2556]], "relaxed_in": "r²SCAN", "starting_structure": "a calculated one from the Alexandria database"}, "values": {"sites": {"Ru1": {"isomer_shift_mm_per_s": -0.06, "quadrupole_coupling_mm_per_s": -0.09, "Vzz_1e21_V_per_m2": -1.1, "asymmetry": 0.01, "Vzz_axis": "along c", "contact_hyperfine_field_T": null}, "Ru2": {"isomer_shift_mm_per_s": -0.06, "quadrupole_coupling_mm_per_s": -0.15, "Vzz_1e21_V_per_m2": -1.99, "asymmetry": 0.01, "Vzz_axis": "along c", "contact_hyperfine_field_T": null}}, "mean_isomer_shift_mm_per_s": -0.06}, "ground_state": {"method": "r²SCAN", "program": "dft", "energy_above_hull_meV_per_atom": 42, "magnetic_order": "antiferromagnetic", "kind_of_order_is_decided_in_this_method": false}, "notes_on_the_results": {"notes": ["At Ru1, a coarser mesh of k-points changes the quadrupole coupling by 0.02 mm/s.", "At Ru1 the calculation gives a contact hyperfine field of zero.", "At Ru2, a coarser mesh of k-points changes the quadrupole coupling by 0.02 mm/s.", "At Ru2 the calculation gives a contact hyperfine field of size 0.4 T.", "By Löwdin's projections, Ru1's d orbitals hold 7.43 electrons, and dxy + dx²−y² − (dxz + dyz)/2 − dz² is 0.00, with z along the axis of Vzz; Ru2's d orbitals hold 7.43 electrons, and dxy + dx²−y² − (dxz + dyz)/2 − dz² is 0.00, with z along the axis of Vzz. These counts move charge from anions to cations, so they compare only between sites with like neighbours, and to about 0.03 electron. A positive imbalance makes Vzz more positive, but uneven p orbitals, which aren't counted, often outweigh it.", "The remaining notes are on the crystal's structure and ground state.", "The magnetic order is undecided, since the lowest states are too close to rank with confidence. Only some starts reach its moments, and DFT often gives such a metal moments that the real one lacks, so this one's may not be real."]}, "run_times": {"this_property": ["r²SCAN single point with electric field gradients, 2 runs (16 atoms, spin-polarised): 45 s (704 k-points) and 63 s (320 k-points) on 16 vCPUs.", "r²SCAN single point (16 atoms, 392 k-points, spin-polarised): 41 s on 16 vCPUs (AMD EPYC).", "Together these used 40 vCPU-minutes."]}}